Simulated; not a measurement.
{"formula": "Fe3ZnC", "space_group": "R-3m", "property": "magnetocrystalline anisotropy and orbital moments", "method": {"name": "r²SCAN with spin–orbit coupling, in the projected form, by second variation, summed by tetrahedra, without the spins' canting", "program": "dft", "known_error": "On 20 ferromagnetic metals in our tests, given their measured structures and orders, it had the measured easy direction for 16 and the anisotropy constant within a factor of two for 10, but another order can reverse its sign. r²SCAN has no unique form for spins that can tilt. On 60 random magnets with small cells, in the DFT code but with smearing, older PAW data and coarser k-meshes, the spin–orbit part in its multicollinear form, which we trust less, differed from the projected form's by a median of 21%, and had the other sign for 6."}, "notes": ["The remaining notes are on the crystal's structure and ground state.", "r²SCAN puts the magnetic metals Cr, Fe and Co too low in energy beside many of their compounds, so one that has been made can seem unstable, most of all where that element is among its competing phases.", "r²SCAN can give a metal moments that are too large, or that the real one lacks, and can choose the wrong order."], "structure": {"cell": {"a": 5.298, "c": 6.99}, "sites": [["Fe", "9d", 0.5, 0, 0.5], ["Zn", "3b", 0, 0, 0.5], ["C", "3a", 0, 0, 0]], "relaxed_in": "r²SCAN", "starting_structure": "a calculated one from the Materials Project"}, "values": {"anisotropy_constant_MJ_per_m3": 1.51, "anisotropy_energy_meV_per_magnetic_atom": 0.18, "easy_axis": "c", "direction_is_clear_of_the_k_point_error": true, "orbital_moments_μB": {"spins along c": {"Fe": 0.055, "Zn": -0.002}, "spins along a": {"Fe": 0.043, "Zn": 0.001}}}, "ground_state": {"method": "r²SCAN", "program": "dft", "energy_above_hull_meV_per_atom": 97, "magnetic_order": "antiferromagnetic"}, "notes_on_the_results": {"notes": ["In the calculated order, spins are parallel out to 2.65 Å, and opposed in all of the Fe–Fe pairs at 2.79 Å and in all at 3.85 Å. The real crystal's pattern can be another.", "Spin–orbit coupling is added to the collinear state by second variation. In r²SCAN the spin moments within atomic spheres are Fe ±2.42 μB.", "The easy axis is c. Spins at right angles to it, along a, cost 0.178 meV per magnetic atom more, so K = 1.51 MJ/m³, to within about 0.01 from the k-points and how they are summed.", "In meV per magnetic atom, the energy along a less that along c is made of +0.272 from spin–orbit coupling in second variation with smearing, +0.000 from removing the smearing and −0.094 from the dipolar fields between the atoms (without a sample's shape). Half the change in each element's spin–orbit energy is Fe +0.281, Zn −0.014, C +0.000. That splits what two elements cause together equally between them, and would add up to the first part if second order were exact.", "Orbital moments are means over a site's atoms, projected on orthogonalised (Löwdin) atomic orbitals, in second variation, and positive where parallel to the atom's spin.", "The dipolar part is summed over the spin density of the run without spin–orbit coupling. It leaves out each atom's field on itself, taking an atom to be all the points that lie nearest to it. With touching spheres as the atoms, it would be −0.085 meV per magnetic atom, in place of −0.094.", "In its projected form, r²SCAN sees the spin density only along the direction that is being tested, so a tilt of the spins away from that direction has no exchange field. Symmetry lets the spins cant when they lie along some of these directions. The projected form leaves out the energy of that canting, which can exceed the whole anisotropy, and reverse its sign.", "The finest k-mesh has 2,744 points. The directions' energies are summed on it by tetrahedra, which have no smearing but converge more slowly with the k-mesh. The density, the spin and orbital moments and the elements' shares have a Gaussian smearing of 0.1 eV. The PAW data and the cutoff, of 561 eV, are the defaults of the DFT code.", "The anisotropy is for 0 K, and includes the dipolar energy. We haven't tested the orbital moments against measurements. The anisotropy belongs to the distorted crystal, and can be quite different in space group Pm-3m, with which the relaxation began.", "The remaining notes are on the crystal's structure and ground state.", "The crystal's relaxation began in space group Pm-3m with 5 atoms in the primitive cell, and didn't keep that symmetry."]}, "run_times": {"this_property": ["r²SCAN single point (10 atoms, 7×7×7 k-mesh, spin-polarised): 8 s on 4 vCPUs (Intel Xeon).", "NumPy and SciPy, dipolar sum over the spin density: 2 s on 4 vCPUs (Intel Xeon).", "r²SCAN single point with force-theorem magnetic anisotropy, continued from the converged state (10 atoms, 7×7×7 k-mesh, 14×14×14 k-mesh for the non-self-consistent bands, spin-polarised): 2.1 min on 4 vCPUs (Intel Xeon).", "Together these used 9.2 vCPU-minutes."]}}